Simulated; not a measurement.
{"formula": "MgIr2O6", "space_group": "P321", "property": "band gap", "method": {"name": "HSE06, without phonons or spin–orbit coupling", "program": "dft", "known_error": "In our tests HSE06 left no gap in two magnets that are measured to have one of about 1 eV or more."}, "notes": ["The calculation keeps the crystal's symmetry, so it could miss a gap that needs orbitals or charges to order, or atoms to pair.", "Spin–orbit coupling, which is left out, can open a gap in a partly filled 4d or 5d shell.", "An atomic sphere holds only a third to three quarters of a 4d or 5d ion's spin.", "The remaining notes are on the crystal's structure and ground state.", "Without a U, r²SCAN can turn an insulating oxide or halide with moments into a metal.", "The magnetic orders were compared without spin–orbit coupling, which is strong on Ir, and can change which is lowest.", "r²SCAN can give a metal moments that are too large, or that the real one lacks, and can choose the wrong order."], "caution": "The crystal's structure or ground state is in some doubt; see the notes after the results.", "structure": {"cell": {"a": 8.621, "c": 4.274}, "sites": [["Mg", "1a", 0, 0, 0], ["Mg", "2d", "1/3", "2/3", 0.4977], ["Ir", "3e", 0.3414, 0, 0], ["Ir", "3f", 0.675, 0, 0.5], ["O", "6g", 0.1075, 0.561, 0.2504], ["O", "6g", 0.1092, 0.2262, 0.2436], ["O", "6g", 0.2169, 0.4406, 0.745]], "relaxed_in": "r²SCAN", "starting_structure": "a calculated one from the Alexandria database"}, "values": {"band_gap_eV": 0.0, "sizes_of_the_largest_moments_within_atomic_spheres_μB": {"Ir": 0.78, "O": 0.28}}, "ground_state": {"method": "r²SCAN", "program": "dft", "energy_above_hull_meV_per_atom": 90, "band_gap_eV": 0.0, "band_gap_with_spin_orbit_eV": 0.0, "magnetic_order": "antiferromagnetic"}, "notes_on_the_results": {"notes": ["The bands touch, cross or nearly do, so any gap is under 0.05 eV.", "The band edges aren't followed once the gap has closed, so how far the bands overlap or have crossed is unknown.", "The remaining notes are on the crystal's structure and ground state.", "The crystal lies 90 meV per atom above another structure of this formula, one built by analogy with a form of MgRu₂O₆, in space group P4_2/mnm.", "In its magnetic order, a distortion shifts atoms by up to 0.02 Å, which is averaged out in the structure that is given.", "By the formula's charges, its Ir has four 5d electrons, and in an octahedron spin–orbit coupling usually leaves such an ion with no moment (J = 0). So the real crystal may well have no moments on Ir, and no order of them. In our tests K₂OsBr₆ and Ba₂YIrO₆ kept their moments even with the coupling, though both are really non-magnetic (Warzanowski et al., doi:10.1103/PhysRevB.108.125120, 2023; and Hammerath et al., arXiv:1707.06027, 2017)."]}, "run_times": {"this_property": ["HSE06 single point with band energies, 3 runs (54 atoms, 20 k-points, spin-polarised): from 5.8 min (bands at 12 k-points) to 11 min (bands at 11 k-points) on 32 vCPUs (AMD EPYC), summing to 26 min.", "PBEsol+U single point, 6 runs (54 atoms, 6 k-points, spin-polarised): 19 to 38 s each on 4 vCPUs, summing to 3.0 min.", "PBEsol+U search for the lowest filling of the orbitals (54 atoms, 6 k-points, spin-polarised, light settings): 4.9 min on 16 vCPUs (Intel Xeon).", "HSE06 single point with band energies (54 atoms, 20 k-points, bands at 14 k-points, spin-polarised): 52 min on 32 vCPUs (AMD EPYC).", "Together these used 43 vCPU-hours."]}}